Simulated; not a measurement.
{"series": "On bare rutile SnO₂(110), one Sn atom takes one Me₂amd after another", "what_changes": "their number", "about": "These values are gathered from the members' own records, and the series may have further members that aren't given here. A pair of members is compared in the methods that have both. The methods disagree on it if two put it in opposite orders, each by more than any stated margin, and it's otherwise too close to tell if one is within that margin. Signs are counted likewise. A percentage is null where the mean size is within the margin. Agreement between methods doesn't show that they're right.", "quantities": [{"quantity": "the energy to take up the last ligand from its acid, in eV", "methods_and_checks": ["A model of a step in thermal atomic layer etching. Materials and reagents are varied systematically, so this pair needn't be a known or workable etch. Each value is the energy of its equation's right side less the left, so a large positive one is a very unfavourable step. What isn't in square brackets is a gas. Each gas is the one written molecule, though some would condense or form dimers, as those of Al and Ga do strongly. Plane-wave PAW DFT, with no zero-point terms. Learned potentials proposed the structures, r²SCAN+rVV10 converged them, and any other method is a single point on those. RPBE has no dispersion term, so can put a state that dispersion binds, as it does a large adsorbed molecule, far too high. This sort missed our check against whether acetylacetone etches oxide powders continuously, a little or not at all, which tests only an order. Over 9 cases, the energy of an atom's whole removal from one flat face in r²SCAN+rVV10 put 7 of 20 like pairs (35%) in the measured order, where the mark was 75% and chance gives 50%. So these energies alone don't tell which oxides an acid etches. No other acid was tested. Split afterwards, 4 of 6 pairs of one valence were right, but only 3 of the other 14. The likely reason is that these energies lack the entropy of the gas that is used up, and so favour a metal that takes more ligands. With two or more ligands on the atom, one search alone can miss a far lower form. "], "members": [{"member": "1", "note": "[surface] + H(Me₂amd) → [Sn with 1 Me₂amd, 1 H]. Me₂amd is N,N'-dimethylacetamidinate. By a learned potential, the surface with 1 Me₂amd on its Sn atom and 1 H on its O atoms is metastable by about 1.0 eV. Its own record lists a doubt.", "r²SCAN+rVV10": -3.48, "HSE06-D3(BJ)": -3.46, "rev-vdW-DF2": -2.95, "RPBE": -1.35}, {"member": "2", "note": "[Sn with 1 Me₂amd, 1 H] + H(Me₂amd) → [Sn with 2 Me₂amd, 2 H]. Me₂amd is N,N'-dimethylacetamidinate. By a learned potential, the surface with 2 Me₂amd on its Sn atom and 2 H on its O atoms is metastable by about 2.2 eV. Its own record lists a doubt.", "r²SCAN+rVV10": -0.64, "HSE06-D3(BJ)": -0.48, "rev-vdW-DF2": -0.38, "RPBE": 1.4}, {"member": "3", "note": "[Sn with 2 Me₂amd, 2 H] + H(Me₂amd) → [Sn with 3 Me₂amd, 3 H]. With 3 Me₂amd, the Sn atom has moved 4.9 Å from its site, and is already partly removed. Me₂amd is N,N'-dimethylacetamidinate. By a learned potential, the surface with 3 Me₂amd on its Sn atom and 3 H on its O atoms is metastable by about 3.1 eV. Its own record lists a doubt.", "r²SCAN+rVV10": 0.27, "HSE06-D3(BJ)": 0.12, "rev-vdW-DF2": 0.07, "RPBE": 0.15}], "agreement": {"margin": 0.03, "all methods but RPBE": {"on_each_member's_sign": {"agree": 3, "disagree": 0}, "on_each_pair's_order": {"agree": 3, "disagree": 0}}, "all methods": {"on_each_member's_sign": {"agree": 2, "disagree": 1}, "on_each_pair's_order": {"agree": 2, "disagree": 1}}, "HSE06-D3(BJ) against r²SCAN+rVV10": {"on_each_member's_sign": {"agree": 3, "disagree": 0}, "on_each_pair's_order": {"agree": 3, "disagree": 0}, "mean_difference": 0.01, "mean_absolute_difference_as_percent_of_the_mean_size": 7.5, "mean_absolute_difference_in_changes_between_members_as_percent_of_their_mean_size": 8.3}, "rev-vdW-DF2 against r²SCAN+rVV10": {"on_each_member's_sign": {"agree": 3, "disagree": 0}, "on_each_pair's_order": {"agree": 3, "disagree": 0}, "mean_difference": 0.197, "mean_absolute_difference_as_percent_of_the_mean_size": 22.6, "mean_absolute_difference_in_changes_between_members_as_percent_of_their_mean_size": 19.5}, "RPBE against r²SCAN+rVV10": {"on_each_member's_sign": {"agree": 2, "disagree": 1}, "on_each_pair's_order": {"agree": 2, "disagree": 1}, "mean_difference": 1.35, "mean_absolute_difference_as_percent_of_the_mean_size": 97.7, "mean_absolute_difference_in_changes_between_members_as_percent_of_their_mean_size": 60.0}}}]}